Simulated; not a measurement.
{"material": "amorphous Zn₀.₇Zr₀.₃O₀.₇₉N₀.₃₄ on GaN", "family": "amorphous insulators on GaN and silicon carbide", "design": {"channel": "GaN", "host": "Zn", "guest": "Zr", "share": 0.3, "nitrogen": 0.3}, "what": "one periodic stack of amorphous Zn₀.₇Zr₀.₃O₀.₇₉N₀.₃₄ and GaN(0001), with two interfaces", "formula": "Ga120Zn44Zr19H18N144O55", "method": "Quenched from the melt with the learned potential PET-MAD, and partly relaxed in r²SCAN with the channel's inner planes held. The barriers use this stack's line-up, HSE06 edges for the channel, and dielectric-dependent PBE0 edges for the vibrating glass. The channel is two mirrored halves, whose backs are capped with hydrogen and face each other across a gap.", "check_against_measurements": {"summary": "Barriers for holes were compared with 18 photoemission values from three groups, mostly of simple oxides on GaN. A change of insulator within one group's values was 0.63 eV off, against 1.03 eV for predicting no change, but among the metal oxides alone it was hardly better than predicting no change. Barriers for electrons failed the same check (1.6 eV off, no better than no change), and oxynitrides, the interface's own dipole and the other properties are unchecked.", "properties": {"barrier for holes": {"bar": "missed, with an error in a change of 0.63 eV, where 0.5 was allowed and predicting no change gives 1.03", "least_change_taken_as_resolved": "0.65 eV"}}, "failed": {"barrier for electrons": "an error in a change of 1.63 eV, against a bar of 0.50 and 1.60 for predicting no change"}}, "known_limit": "Against 12 measured cases on GaN and SiC, ten of this method's conduction edges were within about 0.8 eV, as often high as low. MgO's was about 3 eV too low, and that of an oxide of Al and Ti 1.5 eV too high. So a change in the barrier for electrons between insulators was no better than predicting none.", "caveats": ["By our own rule, a cell is partly crystallised if its cations' strongest Bragg peak is over half a perfect crystal's. Glassy ones have 0.15 to 0.4 of it, and some lie between.", "The hybrid's gaps of these glasses can miss those of real films by about 2 eV either way. Silica's is 9.9 eV against a measured 8.9 (Afanas'ev and Stesmans, 2000), and MgO's barriers on GaN are 2.3 eV for holes and 0.1 for electrons, against a measured 1.2 and 2.8 (Supardan and colleagues, 2019)."], "against_photoemission": "This very pair wasn't compared. In the check's ZnO on GaN, the barrier for holes is 0.71 eV below one group's measured value. Nitrogen moves the valence edge, and this design may miss by another amount.", "quench_ps": 13.8, "partly_crystallised": false, "strongest_bragg_peak_of_the_cations": 0.239, "barriers_ev": {"electrons": 0.104, "holes": -0.126}, "r2scan_gap_at_one_k_point_ev": 1.607, "largest_force_left_ev_angstrom": 0.396, "structure_from_learned_potential": {"lattice_angstrom": [[9.567, 5.524, 0.0], [-9.567, 5.524, 0.0], [0.0, 0.0, 48.689]], "sites_fractional": [["Ga", 0.0066, 0.5003, 0.5795], ["Ga", 0.1654, 0.836, 0.5755], ["Ga", 0.0023, 0.003, 0.5737], ["Ga", 0.1666, 0.3311, 0.5785], ["Ga", 0.3362, 0.6672, 0.5764], ["Ga", 0.3387, 0.1686, 0.5788], ["Ga", 0.5002, 0.4983, 0.5782], ["Ga", 0.6676, 0.833, 0.5682], ["Ga", 0.4979, 0.002, 0.5758], ["Ga", 0.6685, 0.3353, 0.5766], ["Ga", 0.8391, 0.6691, 0.5761], ["Ga", 0.8318, 0.1662, 0.578], ["N", 0.1693, 0.6684, 0.5641], ["N", 0.3325, 0.0021, 0.563], ["N", 0.1725, 0.1692, 0.5637], ["N", 0.334, 0.4992, 0.5638], ["N", 0.5007, 0.8351, 0.5628], ["N", 0.5018, 0.3344, 0.5638], ["N", 0.6671, 0.6648, 0.563], ["N", 0.8333, 0.0026, 0.5625], ["N", 0.6674, 0.1677, 0.5636], ["N", 0.8383, 0.5, 0.5638], ["N", 0.0001, 0.8355, 0.5616], ["N", 0.9999, 0.3315, 0.5644], ["Ga", 0.166, 0.6661, 0.5235], ["Ga", 0.3327, 0.001, 0.523], ["Ga", 0.1691, 0.1685, 0.5233], ["Ga", 0.3332, 0.4992, 0.5236], ["Ga", 0.4977, 0.8334, 0.522], ["Ga", 0.4999, 0.3329, 0.5235], ["Ga", 0.6665, 0.6637, 0.5222], ["Ga", 0.8352, 0.0028, 0.5218], ["Ga", 0.6673, 0.1674, 0.5233], ["Ga", 0.8346, 0.4994, 0.5235], ["Ga", 0.0, 0.8332, 0.5222], ["Ga", 0.0005, 0.3338, 0.524], ["N", 0.0, 0.5, 0.5098], ["N", 0.1667, 0.8333, 0.5098], ["N", 0.0, 0.0, 0.5098], ["N", 0.1667, 0.3333, 0.5098], ["N", 0.3333, 0.6667, 0.5098], ["N", 0.3333, 0.1667, 0.5098], ["N", 0.5, 0.5, 0.5098], ["N", 0.6667, 0.8333, 0.5098], ["N", 0.5, 0.0, 0.5098], ["N", 0.6667, 0.3333, 0.5098], ["N", 0.8333, 0.6667, 0.5098], ["N", 0.8333, 0.1667, 0.5098], ["Ga", 0.0, 0.5, 0.4696], ["Ga", 0.1667, 0.8333, 0.4696], ["Ga", 0.0, 0.0, 0.4696], ["Ga", 0.1667, 0.3333, 0.4696], ["Ga", 0.3333, 0.6667, 0.4696], ["Ga", 0.3333, 0.1667, 0.4696], ["Ga", 0.5, 0.5, 0.4696], ["Ga", 0.6667, 0.8333, 0.4696], ["Ga", 0.5, 0.0, 0.4696], ["Ga", 0.6667, 0.3333, 0.4696], ["Ga", 0.8333, 0.6667, 0.4696], ["Ga", 0.8333, 0.1667, 0.4696], ["N", 0.1667, 0.6667, 0.4564], ["N", 0.3333, 1.0, 0.4564], ["N", 0.1667, 0.1667, 0.4564], ["N", 0.3333, 0.5, 0.4564], ["N", 0.5, 0.8333, 0.4564], ["N", 0.5, 0.3333, 0.4564], ["N", 0.6667, 0.6667, 0.4564], ["N", 0.8333, 1.0, 0.4564], ["N", 0.6667, 0.1667, 0.4564], ["N", 0.8333, 0.5, 0.4564], ["N", 0.0, 0.8333, 0.4564], ["N", 1.0, 0.3333, 0.4564], ["Ga", 0.1667, 0.6667, 0.4162], ["Ga", 0.3333, 1.0, 0.4162], ["Ga", 0.1667, 0.1667, 0.4162], ["Ga", 0.3333, 0.5, 0.4162], ["Ga", 0.5, 0.8333, 0.4162], ["Ga", 0.5, 0.3333, 0.4162], ["Ga", 0.6667, 0.6667, 0.4162], ["Ga", 0.8333, 1.0, 0.4162], ["Ga", 0.6667, 0.1667, 0.4162], ["Ga", 0.8333, 0.5, 0.4162], ["Ga", 0.0, 0.8333, 0.4162], ["Ga", 1.0, 0.3333, 0.4162], ["N", 0.0, 0.5, 0.4031], ["N", 0.1667, 0.8333, 0.4031], ["N", 0.0, 0.0, 0.4031], ["N", 0.1667, 0.3333, 0.4031], ["N", 0.3333, 0.6667, 0.4031], ["N", 0.3333, 0.1667, 0.4031], ["N", 0.5, 0.5, 0.4031], ["N", 0.6667, 0.8333, 0.4031], ["N", 0.5, 0.0, 0.4031], ["N", 0.6667, 0.3333, 0.4031], ["N", 0.8333, 0.6667, 0.4031], ["N", 0.8333, 0.1667, 0.4031], ["Ga", 0.0, 0.5, 0.3629], ["Ga", 0.1667, 0.8333, 0.3629], ["Ga", 0.0, 0.0, 0.3629], ["Ga", 0.1667, 0.3333, 0.3629], ["Ga", 0.3333, 0.6667, 0.3629], ["Ga", 0.3333, 0.1667, 0.3629], ["Ga", 0.5, 0.5, 0.3629], ["Ga", 0.6667, 0.8333, 0.3629], ["Ga", 0.5, 0.0, 0.3629], ["Ga", 0.6667, 0.3333, 0.3629], ["Ga", 0.8333, 0.6667, 0.3629], ["Ga", 0.8333, 0.1667, 0.3629], ["N", 0.1667, 0.6667, 0.3497], ["N", 0.3333, 1.0, 0.3497], ["N", 0.1667, 0.1667, 0.3497], ["N", 0.3333, 0.5, 0.3497], ["N", 0.5, 0.8333, 0.3497], ["N", 0.5, 0.3333, 0.3497], ["N", 0.6667, 0.6667, 0.3497], ["N", 0.8333, 1.0, 0.3497], ["N", 0.6667, 0.1667, 0.3497], ["N", 0.8333, 0.5, 0.3497], ["N", 0.0, 0.8333, 0.3497], ["N", 1.0, 0.3333, 0.3497], ["H", 0.3333, 1.0, 0.3288], ["H", 0.1667, 0.1667, 0.3288], ["H", 0.3333, 0.5, 0.3288], ["H", 0.5, 0.8333, 0.3288], ["H", 0.6667, 0.6667, 0.3288], ["H", 0.6667, 0.1667, 0.3288], ["H", 0.8333, 0.5, 0.3288], ["H", 0.0, 0.8333, 0.3288], ["H", 1.0, 0.3333, 0.3288], ["Ga", 0.9908, 0.4946, 0.9979], ["Ga", 0.1682, 0.8352, 0.9987], ["Ga", 0.0002, 0.0015, 0.9993], ["Ga", 0.1643, 0.3313, 0.0006], ["Ga", 0.3301, 0.6629, 0.0022], ["Ga", 0.3273, 0.1648, 0.9991], ["Ga", 0.5011, 0.4984, 0.0017], ["Ga", 0.6649, 0.8298, 0.0023], ["Ga", 0.4971, 0.9965, 0.9973], ["Ga", 0.6618, 0.3289, 0.0001], ["Ga", 0.8334, 0.6687, 0.0018], ["Ga", 0.828, 0.1623, 0.9997], ["N", 0.1609, 0.6635, 0.0125], ["N", 0.3337, 0.0009, 0.0119], ["N", 0.1646, 0.1661, 0.0136], ["N", 0.3327, 0.4971, 0.0135], ["N", 0.4971, 0.8322, 0.0132], ["N", 0.4959, 0.329, 0.0131], ["N", 0.665, 0.6641, 0.0146], ["N", 0.8322, 0.9981, 0.0134], ["N", 0.6614, 0.1626, 0.0129], ["N", 0.8281, 0.4971, 0.0125], ["N", 0.0025, 0.8352, 0.0132], ["N", 0.9963, 0.3317, 0.0126], ["Ga", 0.165, 0.6662, 0.0529], ["Ga", 0.3338, 0.0002, 0.0526], ["Ga", 0.1666, 0.1664, 0.0534], ["Ga", 0.3331, 0.4993, 0.0537], ["Ga", 0.4998, 0.8342, 0.0535], ["Ga", 0.4994, 0.3321, 0.0533], ["Ga", 0.6666, 0.6664, 0.0542], ["Ga", 0.8341, 0.0005, 0.0534], ["Ga", 0.6658, 0.1656, 0.053], ["Ga", 0.833, 0.4992, 0.0531], ["Ga", 0.0012, 0.8344, 0.0532], ["Ga", 0.9994, 0.3334, 0.0529], ["N", 0.0, 0.5, 0.0665], ["N", 0.1667, 0.8333, 0.0665], ["N", 0.0, 0.0, 0.0665], ["N", 0.1667, 0.3333, 0.0665], ["N", 0.3333, 0.6667, 0.0665], ["N", 0.3333, 0.1667, 0.0665], ["N", 0.5, 0.5, 0.0665], ["N", 0.6667, 0.8333, 0.0665], ["N", 0.5, 0.0, 0.0665], ["N", 0.6667, 0.3333, 0.0665], ["N", 0.8333, 0.6667, 0.0665], ["N", 0.8333, 0.1667, 0.0665], ["Ga", 0.0, 0.5, 0.1067], ["Ga", 0.1667, 0.8333, 0.1067], ["Ga", 0.0, 0.0, 0.1067], ["Ga", 0.1667, 0.3333, 0.1067], ["Ga", 0.3333, 0.6667, 0.1067], ["Ga", 0.3333, 0.1667, 0.1067], ["Ga", 0.5, 0.5, 0.1067], ["Ga", 0.6667, 0.8333, 0.1067], ["Ga", 0.5, 0.0, 0.1067], ["Ga", 0.6667, 0.3333, 0.1067], ["Ga", 0.8333, 0.6667, 0.1067], ["Ga", 0.8333, 0.1667, 0.1067], ["N", 0.1667, 0.6667, 0.1198], ["N", 0.3333, 1.0, 0.1198], ["N", 0.1667, 0.1667, 0.1198], ["N", 0.3333, 0.5, 0.1198], ["N", 0.5, 0.8333, 0.1198], ["N", 0.5, 0.3333, 0.1198], ["N", 0.6667, 0.6667, 0.1198], ["N", 0.8333, 1.0, 0.1198], ["N", 0.6667, 0.1667, 0.1198], ["N", 0.8333, 0.5, 0.1198], ["N", 0.0, 0.8333, 0.1198], ["N", 1.0, 0.3333, 0.1198], ["Ga", 0.1667, 0.6667, 0.16], ["Ga", 0.3333, 1.0, 0.16], ["Ga", 0.1667, 0.1667, 0.16], ["Ga", 0.3333, 0.5, 0.16], ["Ga", 0.5, 0.8333, 0.16], ["Ga", 0.5, 0.3333, 0.16], ["Ga", 0.6667, 0.6667, 0.16], ["Ga", 0.8333, 1.0, 0.16], ["Ga", 0.6667, 0.1667, 0.16], ["Ga", 0.8333, 0.5, 0.16], ["Ga", 0.0, 0.8333, 0.16], ["Ga", 1.0, 0.3333, 0.16], ["N", 0.0, 0.5, 0.1732], ["N", 0.1667, 0.8333, 0.1732], ["N", 0.0, 0.0, 0.1732], ["N", 0.1667, 0.3333, 0.1732], ["N", 0.3333, 0.6667, 0.1732], ["N", 0.3333, 0.1667, 0.1732], ["N", 0.5, 0.5, 0.1732], ["N", 0.6667, 0.8333, 0.1732], ["N", 0.5, 0.0, 0.1732], ["N", 0.6667, 0.3333, 0.1732], ["N", 0.8333, 0.6667, 0.1732], ["N", 0.8333, 0.1667, 0.1732], ["Ga", 0.0, 0.5, 0.2134], ["Ga", 0.1667, 0.8333, 0.2134], ["Ga", 0.0, 0.0, 0.2134], ["Ga", 0.1667, 0.3333, 0.2134], ["Ga", 0.3333, 0.6667, 0.2134], ["Ga", 0.3333, 0.1667, 0.2134], ["Ga", 0.5, 0.5, 0.2134], ["Ga", 0.6667, 0.8333, 0.2134], ["Ga", 0.5, 0.0, 0.2134], ["Ga", 0.6667, 0.3333, 0.2134], ["Ga", 0.8333, 0.6667, 0.2134], ["Ga", 0.8333, 0.1667, 0.2134], ["N", 0.1667, 0.6667, 0.2265], ["N", 0.3333, 1.0, 0.2265], ["N", 0.1667, 0.1667, 0.2265], ["N", 0.3333, 0.5, 0.2265], ["N", 0.5, 0.8333, 0.2265], ["N", 0.5, 0.3333, 0.2265], ["N", 0.6667, 0.6667, 0.2265], ["N", 0.8333, 1.0, 0.2265], ["N", 0.6667, 0.1667, 0.2265], ["N", 0.8333, 0.5, 0.2265], ["N", 0.0, 0.8333, 0.2265], ["N", 1.0, 0.3333, 0.2265], ["H", 0.3333, 1.0, 0.2475], ["H", 0.1667, 0.1667, 0.2475], ["H", 0.3333, 0.5, 0.2475], ["H", 0.5, 0.8333, 0.2475], ["H", 0.6667, 0.6667, 0.2475], ["H", 0.6667, 0.1667, 0.2475], ["H", 0.8333, 0.5, 0.2475], ["H", 0.0, 0.8333, 0.2475], ["H", 1.0, 0.3333, 0.2475], ["Zn", 0.5666, 0.9471, 0.7948], ["Zn", 0.3204, 0.7224, 0.8724], ["O", 0.5991, 0.1663, 0.85], ["O", 0.5044, 0.1907, 0.9107], ["Zn", 0.2069, 0.1627, 0.8187], ["Zn", 0.1816, 0.1771, 0.6347], ["O", 0.4894, 0.6559, 0.9211], ["O", 0.3895, 0.8512, 0.8099], ["O", 0.5553, 0.2851, 0.7436], ["Zn", 0.093, 0.9173, 0.6965], ["N", 0.9029, 0.8815, 0.8526], ["Zr", 0.7591, 0.9717, 0.7423], ["O", 0.6901, 0.6498, 0.8148], ["O", 0.6412, 0.0781, 0.7279], ["O", 0.1444, 0.2345, 0.8509], ["O", 0.7302, 0.87, 0.7093], ["Zn", 0.828, 0.9928, 0.9481], ["Zn", 0.3026, 0.9898, 0.6394], ["Zr", 0.7431, 0.7051, 0.6918], ["O", 0.4878, 0.4888, 0.775], ["O", 0.8118, 0.5939, 0.7631], ["O", 0.6691, 0.5312, 0.6655], ["O", 0.1695, 0.3369, 0.962], ["Zn", 0.9705, 0.1988, 0.7032], ["Zn", 0.8745, 0.5079, 0.9301], ["O", 0.3574, 0.6736, 0.6146], ["Zn", 0.6432, 0.8694, 0.8925], ["Zn", 0.9896, 0.3212, 0.9481], ["Zr", 0.991, 0.8676, 0.6347], ["Zr", 0.4458, 0.5281, 0.8828], ["Zr", 0.4791, 0.317, 0.9376], ["O", 0.1465, 0.8456, 0.6131], ["O", 0.8346, 0.6902, 0.964], ["Zn", 0.4532, 0.851, 0.6387], ["Zn", 0.8486, 0.5104, 0.625], ["Zr", 0.4723, 0.6437, 0.7479], ["Zr", 0.6607, 0.1578, 0.9382], ["O", 0.3161, 0.1807, 0.9605], ["N", 0.3838, 0.7363, 0.7235], ["Zr", 0.7759, 0.2484, 0.8243], ["Zr", 0.0178, 0.8507, 0.9402], ["Zn", 0.6475, 0.1516, 0.6314], ["Zn", 0.6206, 0.478, 0.7489], ["Zr", 0.5104, 0.4551, 0.818], ["Zn", 0.6067, 0.0889, 0.6885], ["O", 0.8771, 0.3779, 0.7531], ["Zr", 0.1339, 0.4103, 0.8485], ["O", 0.0061, 0.2216, 0.914], ["O", 0.8844, 0.6766, 0.9144], ["Zn", 0.0335, 0.8473, 0.8329], ["O", 0.354, 0.1763, 0.6177], ["N", 0.0136, 0.4998, 0.6198], ["Zn", 0.865, 0.232, 0.8926], ["Zn", 0.5137, 0.0434, 0.8824], ["O", 0.362, 0.4917, 0.8324], ["O", 0.5602, 0.2014, 0.6659], ["O", 0.3292, 0.3439, 0.9165], ["Zn", 0.3397, 0.4976, 0.9454], ["Zr", 0.2202, 0.8407, 0.7878], ["O", 0.148, 0.967, 0.7826], ["O", 0.3126, 0.5873, 0.7779], ["N", 0.0084, 0.012, 0.9601], ["Zn", 0.4961, 0.8086, 0.9473], ["O", 0.2015, 0.6179, 0.8417], ["N", 0.2173, 0.0059, 0.8428], ["O", 0.9183, 0.2982, 0.8564], ["O", 0.9483, 0.2027, 0.6671], ["N", 0.1342, 0.2196, 0.7868], ["Zn", 0.2066, 0.5957, 0.7429], ["Zn", 0.227, 0.9532, 0.8811], ["O", 0.3253, 0.6522, 0.9634], ["O", 0.7837, 0.8528, 0.9158], ["O", 0.7291, 0.3637, 0.7992], ["O", 0.6387, 0.3104, 0.9612], ["Zn", 0.9704, 0.2445, 0.778], ["O", 0.6816, 0.0557, 0.9022], ["O", 0.5471, 0.4345, 0.8601], ["Zn", 0.2731, 0.3886, 0.7714], ["N", 0.5415, 0.7301, 0.8658], ["O", 0.2765, 0.4567, 0.7322], ["N", 0.2826, 0.8206, 0.6587], ["O", 0.6248, 0.983, 0.6595], ["O", 0.5146, 0.4987, 0.9631], ["Zr", 0.5239, 0.3453, 0.6468], ["N", 0.9312, 0.743, 0.7029], ["Zn", 0.6809, 0.6487, 0.6308], ["N", 0.9524, 0.1527, 0.7394], ["O", 0.417, 0.2518, 0.8113], ["Zr", 0.1412, 0.1729, 0.931], ["Zn", 0.0618, 0.0586, 0.8683], ["Zn", 0.7065, 0.7745, 0.8444], ["Zn", 0.3458, 0.6548, 0.8152], ["Zn", 0.3293, 0.743, 0.6875], ["N", 0.1656, 0.3277, 0.6177], ["O", 0.407, 0.0044, 0.7648], ["O", 0.4842, 0.0019, 0.6131], ["N", 0.1728, 0.833, 0.9586], ["Zr", 0.6892, 0.234, 0.7602], ["N", 0.2053, 0.083, 0.7231], ["N", 0.1491, 0.0182, 0.661], ["O", 0.3434, 0.5872, 0.6715], ["Zn", 0.1558, 0.6747, 0.6348], ["Zn", 0.3358, 0.9223, 0.9337], ["O", 0.6715, 0.3374, 0.6157], ["N", 0.9867, 0.4878, 0.9579], ["N", 0.7393, 0.1186, 0.7909], ["Zr", 0.9386, 0.5307, 0.7855], ["O", 0.6614, 0.8137, 0.9641], ["Zn", 0.3514, 0.4561, 0.697], ["Zn", 0.8113, 0.0209, 0.6506], ["Zr", 0.68, 0.6643, 0.9371], ["O", 0.8774, 0.9018, 0.7638], ["N", 0.8501, 0.678, 0.6145], ["O", 0.0281, 0.7061, 0.8095], ["Zn", 0.977, 0.688, 0.735], ["Zn", 0.994, 0.32, 0.6325], ["Zn", 0.2613, 0.1755, 0.6881], ["O", 0.7982, 0.831, 0.6553], ["O", 0.8178, 0.1546, 0.6164], ["Zn", 0.3702, 0.1313, 0.7425], ["O", 0.9917, 0.01, 0.6116], ["N", 0.8151, 0.1546, 0.9606], ["O", 0.6036, 0.4944, 0.9119], ["N", 0.3428, 0.8789, 0.8945], ["Zn", 0.6351, 0.3604, 0.8843], ["O", 0.9844, 0.3906, 0.8067], ["O", 0.7813, 0.3466, 0.9062], ["Zn", 0.445, 0.9105, 0.7376], ["Zn", 0.157, 0.6535, 0.9529], ["Zr", 0.3352, 0.4968, 0.6354], ["O", 0.2486, 0.4979, 0.8832], ["Zn", 0.4136, 0.1095, 0.8349], ["N", 0.1072, 0.996, 0.9066], ["Zn", 0.7977, 0.7376, 0.7843], ["Zr", 0.0775, 0.0655, 0.7571], ["N", 0.5064, 0.5012, 0.6175], ["N", 0.1071, 0.6764, 0.7593], ["Zn", 0.8905, 0.7993, 0.8867], ["N", 0.5011, 0.9835, 0.9574], ["O", 0.5835, 0.5853, 0.7209], ["O", 0.5969, 0.8272, 0.7681], ["N", 0.3564, 0.3415, 0.6673]]}, "structure_after_r2scan": {"lattice_angstrom": [[9.567, 5.524, 0.0], [-9.567, 5.524, 0.0], [0.0, 0.0, 48.689]], "sites_fractional": [["Ga", 0.0059, 0.5008, 0.5799], ["Ga", 0.1659, 0.8369, 0.5756], ["Ga", 0.9987, 0.0016, 0.5756], ["Ga", 0.1675, 0.3299, 0.5799], ["Ga", 0.3366, 0.6653, 0.5769], ["Ga", 0.3403, 0.1678, 0.5792], ["Ga", 0.5033, 0.4986, 0.5787], ["Ga", 0.6681, 0.8329, 0.5687], ["Ga", 0.4976, 0.0006, 0.5756], ["Ga", 0.6702, 0.3364, 0.5759], ["Ga", 0.8404, 0.6691, 0.5766], ["Ga", 0.8333, 0.1687, 0.5764], ["N", 0.1702, 0.6689, 0.5644], ["N", 0.3332, 0.002, 0.5628], ["N", 0.1707, 0.1664, 0.5648], ["N", 0.3349, 0.4975, 0.5642], ["N", 0.5005, 0.8336, 0.5628], ["N", 0.5021, 0.3341, 0.5636], ["N", 0.6687, 0.6653, 0.5631], ["N", 0.8334, 0.0028, 0.5622], ["N", 0.6667, 0.1671, 0.563], ["N", 0.8398, 0.5012, 0.5634], ["N", 0.0003, 0.8373, 0.562], ["N", 0.0035, 0.3339, 0.5643], ["Ga", 0.1662, 0.6662, 0.5239], ["Ga", 0.3327, 0.0011, 0.5231], ["Ga", 0.1686, 0.1679, 0.5241], ["Ga", 0.3331, 0.4986, 0.524], ["Ga", 0.4978, 0.8332, 0.5222], ["Ga", 0.4997, 0.3329, 0.5236], ["Ga", 0.6666, 0.6637, 0.5225], ["Ga", 0.8354, 0.0025, 0.5219], ["Ga", 0.6669, 0.1673, 0.5231], ["Ga", 0.835, 0.4999, 0.5236], ["Ga", 0.0, 0.8338, 0.5227], ["Ga", 0.0017, 0.3347, 0.5241], ["N", 0.0, 0.5, 0.5098], ["N", 0.1667, 0.8333, 0.5098], ["N", 0.0, 0.0, 0.5098], ["N", 0.1667, 0.3333, 0.5098], ["N", 0.3333, 0.6667, 0.5098], ["N", 0.3333, 0.1667, 0.5098], ["N", 0.5, 0.5, 0.5098], ["N", 0.6667, 0.8333, 0.5098], ["N", 0.5, 0.0, 0.5098], ["N", 0.6667, 0.3333, 0.5098], ["N", 0.8333, 0.6667, 0.5098], ["N", 0.8333, 0.1667, 0.5098], ["Ga", 0.0, 0.5, 0.4696], ["Ga", 0.1667, 0.8333, 0.4696], ["Ga", 0.0, 0.0, 0.4696], ["Ga", 0.1667, 0.3333, 0.4696], ["Ga", 0.3333, 0.6667, 0.4696], ["Ga", 0.3333, 0.1667, 0.4696], ["Ga", 0.5, 0.5, 0.4696], ["Ga", 0.6667, 0.8333, 0.4696], ["Ga", 0.5, 0.0, 0.4696], ["Ga", 0.6667, 0.3333, 0.4696], ["Ga", 0.8333, 0.6667, 0.4696], ["Ga", 0.8333, 0.1667, 0.4696], ["N", 0.1667, 0.6667, 0.4564], ["N", 0.3333, 1.0, 0.4564], ["N", 0.1667, 0.1667, 0.4564], ["N", 0.3333, 0.5, 0.4564], ["N", 0.5, 0.8333, 0.4564], ["N", 0.5, 0.3333, 0.4564], ["N", 0.6667, 0.6667, 0.4564], ["N", 0.8333, 1.0, 0.4564], ["N", 0.6667, 0.1667, 0.4564], ["N", 0.8333, 0.5, 0.4564], ["N", 0.0, 0.8333, 0.4564], ["N", 1.0, 0.3333, 0.4564], ["Ga", 0.1667, 0.6667, 0.4162], ["Ga", 0.3333, 1.0, 0.4162], ["Ga", 0.1667, 0.1667, 0.4162], ["Ga", 0.3333, 0.5, 0.4162], ["Ga", 0.5, 0.8333, 0.4162], ["Ga", 0.5, 0.3333, 0.4162], ["Ga", 0.6667, 0.6667, 0.4162], ["Ga", 0.8333, 1.0, 0.4162], ["Ga", 0.6667, 0.1667, 0.4162], ["Ga", 0.8333, 0.5, 0.4162], ["Ga", 0.0, 0.8333, 0.4162], ["Ga", 1.0, 0.3333, 0.4162], ["N", 0.0, 0.5, 0.4031], ["N", 0.1667, 0.8333, 0.4031], ["N", 0.0, 0.0, 0.4031], ["N", 0.1667, 0.3333, 0.4031], ["N", 0.3333, 0.6667, 0.4031], ["N", 0.3333, 0.1667, 0.4031], ["N", 0.5, 0.5, 0.4031], ["N", 0.6667, 0.8333, 0.4031], ["N", 0.5, 0.0, 0.4031], ["N", 0.6667, 0.3333, 0.4031], ["N", 0.8333, 0.6667, 0.4031], ["N", 0.8333, 0.1667, 0.4031], ["Ga", 0.0, 0.5, 0.3629], ["Ga", 0.1667, 0.8333, 0.3629], ["Ga", 0.0, 0.0, 0.3629], ["Ga", 0.1667, 0.3333, 0.3629], ["Ga", 0.3333, 0.6667, 0.3629], ["Ga", 0.3333, 0.1667, 0.3629], ["Ga", 0.5, 0.5, 0.3629], ["Ga", 0.6667, 0.8333, 0.3629], ["Ga", 0.5, 0.0, 0.3629], ["Ga", 0.6667, 0.3333, 0.3629], ["Ga", 0.8333, 0.6667, 0.3629], ["Ga", 0.8333, 0.1667, 0.3629], ["N", 0.1667, 0.6667, 0.3497], ["N", 0.3333, 1.0, 0.3497], ["N", 0.1667, 0.1667, 0.3497], ["N", 0.3333, 0.5, 0.3497], ["N", 0.5, 0.8333, 0.3497], ["N", 0.5, 0.3333, 0.3497], ["N", 0.6667, 0.6667, 0.3497], ["N", 0.8333, 1.0, 0.3497], ["N", 0.6667, 0.1667, 0.3497], ["N", 0.8333, 0.5, 0.3497], ["N", 0.0, 0.8333, 0.3497], ["N", 1.0, 0.3333, 0.3497], ["H", 0.3333, 1.0, 0.3288], ["H", 0.1667, 0.1667, 0.3288], ["H", 0.3333, 0.5, 0.3288], ["H", 0.5, 0.8333, 0.3288], ["H", 0.6667, 0.6667, 0.3288], ["H", 0.6667, 0.1667, 0.3288], ["H", 0.8333, 0.5, 0.3288], ["H", 0.0, 0.8333, 0.3288], ["H", 1.0, 0.3333, 0.3288], ["Ga", 0.9919, 0.4962, 0.9971], ["Ga", 0.1721, 0.8366, 0.9988], ["Ga", 0.0019, 0.0034, 0.9991], ["Ga", 0.1655, 0.3325, 0.0003], ["Ga", 0.3318, 0.6636, 0.0021], ["Ga", 0.3291, 0.1672, 0.9987], ["Ga", 0.5035, 0.5007, 0.0015], ["Ga", 0.6663, 0.8312, 0.0021], ["Ga", 0.4981, 0.9973, 0.997], ["Ga", 0.6627, 0.3301, 0.9999], ["Ga", 0.8341, 0.6697, 0.0018], ["Ga", 0.8297, 0.1643, 0.9993], ["N", 0.1624, 0.6639, 0.0124], ["N", 0.336, 0.0036, 0.0119], ["N", 0.1665, 0.1678, 0.0134], ["N", 0.3342, 0.4978, 0.0135], ["N", 0.4983, 0.8334, 0.0132], ["N", 0.4974, 0.3307, 0.013], ["N", 0.6668, 0.6659, 0.0147], ["N", 0.8337, 0.9998, 0.0133], ["N", 0.6626, 0.1637, 0.0127], ["N", 0.8295, 0.4983, 0.0124], ["N", 0.0047, 0.8365, 0.0129], ["N", 0.9979, 0.3338, 0.0124], ["Ga", 0.1649, 0.6661, 0.0528], ["Ga", 0.3343, 0.0008, 0.0525], ["Ga", 0.1668, 0.1667, 0.0532], ["Ga", 0.3332, 0.4992, 0.0536], ["Ga", 0.4999, 0.8344, 0.0533], ["Ga", 0.4994, 0.3323, 0.0532], ["Ga", 0.6667, 0.6665, 0.0542], ["Ga", 0.8343, 0.0007, 0.0532], ["Ga", 0.6657, 0.1656, 0.0528], ["Ga", 0.8332, 0.4993, 0.0529], ["Ga", 0.0015, 0.8346, 0.053], ["Ga", 0.9995, 0.3337, 0.0527], ["N", 0.0, 0.5, 0.0665], ["N", 0.1667, 0.8333, 0.0665], ["N", 0.0, 0.0, 0.0665], ["N", 0.1667, 0.3333, 0.0665], ["N", 0.3333, 0.6667, 0.0665], ["N", 0.3333, 0.1667, 0.0665], ["N", 0.5, 0.5, 0.0665], ["N", 0.6667, 0.8333, 0.0665], ["N", 0.5, 0.0, 0.0665], ["N", 0.6667, 0.3333, 0.0665], ["N", 0.8333, 0.6667, 0.0665], ["N", 0.8333, 0.1667, 0.0665], ["Ga", 0.0, 0.5, 0.1067], ["Ga", 0.1667, 0.8333, 0.1067], ["Ga", 0.0, 0.0, 0.1067], ["Ga", 0.1667, 0.3333, 0.1067], ["Ga", 0.3333, 0.6667, 0.1067], ["Ga", 0.3333, 0.1667, 0.1067], ["Ga", 0.5, 0.5, 0.1067], ["Ga", 0.6667, 0.8333, 0.1067], ["Ga", 0.5, 0.0, 0.1067], ["Ga", 0.6667, 0.3333, 0.1067], ["Ga", 0.8333, 0.6667, 0.1067], ["Ga", 0.8333, 0.1667, 0.1067], ["N", 0.1667, 0.6667, 0.1198], ["N", 0.3333, 1.0, 0.1198], ["N", 0.1667, 0.1667, 0.1198], ["N", 0.3333, 0.5, 0.1198], ["N", 0.5, 0.8333, 0.1198], ["N", 0.5, 0.3333, 0.1198], ["N", 0.6667, 0.6667, 0.1198], ["N", 0.8333, 1.0, 0.1198], ["N", 0.6667, 0.1667, 0.1198], ["N", 0.8333, 0.5, 0.1198], ["N", 0.0, 0.8333, 0.1198], ["N", 1.0, 0.3333, 0.1198], ["Ga", 0.1667, 0.6667, 0.16], ["Ga", 0.3333, 1.0, 0.16], ["Ga", 0.1667, 0.1667, 0.16], ["Ga", 0.3333, 0.5, 0.16], ["Ga", 0.5, 0.8333, 0.16], ["Ga", 0.5, 0.3333, 0.16], ["Ga", 0.6667, 0.6667, 0.16], ["Ga", 0.8333, 1.0, 0.16], ["Ga", 0.6667, 0.1667, 0.16], ["Ga", 0.8333, 0.5, 0.16], ["Ga", 0.0, 0.8333, 0.16], ["Ga", 1.0, 0.3333, 0.16], ["N", 0.0, 0.5, 0.1732], ["N", 0.1667, 0.8333, 0.1732], ["N", 0.0, 0.0, 0.1732], ["N", 0.1667, 0.3333, 0.1732], ["N", 0.3333, 0.6667, 0.1732], ["N", 0.3333, 0.1667, 0.1732], ["N", 0.5, 0.5, 0.1732], ["N", 0.6667, 0.8333, 0.1732], ["N", 0.5, 0.0, 0.1732], ["N", 0.6667, 0.3333, 0.1732], ["N", 0.8333, 0.6667, 0.1732], ["N", 0.8333, 0.1667, 0.1732], ["Ga", 0.0, 0.5, 0.2134], ["Ga", 0.1667, 0.8333, 0.2134], ["Ga", 0.0, 0.0, 0.2134], ["Ga", 0.1667, 0.3333, 0.2134], ["Ga", 0.3333, 0.6667, 0.2134], ["Ga", 0.3333, 0.1667, 0.2134], ["Ga", 0.5, 0.5, 0.2134], ["Ga", 0.6667, 0.8333, 0.2134], ["Ga", 0.5, 0.0, 0.2134], ["Ga", 0.6667, 0.3333, 0.2134], ["Ga", 0.8333, 0.6667, 0.2134], ["Ga", 0.8333, 0.1667, 0.2134], ["N", 0.1667, 0.6667, 0.2265], ["N", 0.3333, 1.0, 0.2265], ["N", 0.1667, 0.1667, 0.2265], ["N", 0.3333, 0.5, 0.2265], ["N", 0.5, 0.8333, 0.2265], ["N", 0.5, 0.3333, 0.2265], ["N", 0.6667, 0.6667, 0.2265], ["N", 0.8333, 1.0, 0.2265], ["N", 0.6667, 0.1667, 0.2265], ["N", 0.8333, 0.5, 0.2265], ["N", 0.0, 0.8333, 0.2265], ["N", 1.0, 0.3333, 0.2265], ["H", 0.3333, 1.0, 0.2475], ["H", 0.1667, 0.1667, 0.2475], ["H", 0.3333, 0.5, 0.2475], ["H", 0.5, 0.8333, 0.2475], ["H", 0.6667, 0.6667, 0.2475], ["H", 0.6667, 0.1667, 0.2475], ["H", 0.8333, 0.5, 0.2475], ["H", 0.0, 0.8333, 0.2475], ["H", 1.0, 0.3333, 0.2475], ["Zn", 0.5843, 0.958, 0.7913], ["Zn", 0.3428, 0.75, 0.8681], ["O", 0.6139, 0.1548, 0.8466], ["O", 0.5198, 0.2066, 0.9102], ["Zn", 0.2281, 0.1726, 0.8187], ["Zn", 0.2047, 0.1878, 0.6384], ["O", 0.4903, 0.6561, 0.9209], ["O", 0.4137, 0.8805, 0.811], ["O", 0.5921, 0.2858, 0.7409], ["Zn", 0.1171, 0.9139, 0.6971], ["N", 0.8922, 0.9166, 0.8543], ["Zr", 0.7964, 0.9604, 0.7483], ["O", 0.7009, 0.6563, 0.8179], ["O", 0.7154, 0.0941, 0.7234], ["O", 0.1755, 0.2586, 0.849], ["O", 0.7129, 0.8143, 0.7202], ["Zn", 0.8317, 0.9999, 0.9475], ["Zn", 0.307, 0.984, 0.639], ["Zr", 0.7626, 0.6901, 0.6937], ["O", 0.5159, 0.5002, 0.7752], ["O", 0.8235, 0.5826, 0.7647], ["O", 0.7014, 0.5222, 0.6636], ["O", 0.1702, 0.3385, 0.9619], ["Zn", 0.9679, 0.1803, 0.7018], ["Zn", 0.8841, 0.5255, 0.9283], ["O", 0.3596, 0.6662, 0.6147], ["Zn", 0.6457, 0.8861, 0.8912], ["Zn", 0.9924, 0.3244, 0.9473], ["Zr", 0.9954, 0.8682, 0.6358], ["Zr", 0.4402, 0.5375, 0.8825], ["Zr", 0.4863, 0.3251, 0.9374], ["O", 0.1489, 0.8539, 0.6128], ["O", 0.8363, 0.6925, 0.9642], ["Zn", 0.4602, 0.8462, 0.639], ["Zn", 0.8497, 0.514, 0.6281], ["Zr", 0.5067, 0.6544, 0.7432], ["Zr", 0.6584, 0.157, 0.9383], ["O", 0.3209, 0.1857, 0.9603], ["N", 0.4084, 0.756, 0.7234], ["Zr", 0.7958, 0.2321, 0.8225], ["Zr", 0.0251, 0.8521, 0.9418], ["Zn", 0.6513, 0.1469, 0.6294], ["Zn", 0.6323, 0.4675, 0.7494], ["Zr", 0.5179, 0.468, 0.8175], ["Zn", 0.6922, 0.1177, 0.6827], ["O", 0.9333, 0.379, 0.7582], ["Zr", 0.1523, 0.4304, 0.8443], ["O", 0.0086, 0.2192, 0.9132], ["O", 0.8886, 0.6969, 0.9142], ["Zn", 0.018, 0.8722, 0.8365], ["O", 0.3641, 0.1757, 0.6176], ["N", 0.0126, 0.5, 0.6199], ["Zn", 0.8714, 0.2507, 0.8928], ["Zn", 0.522, 0.062, 0.881], ["O", 0.3689, 0.5085, 0.8313], ["O", 0.595, 0.2053, 0.6644], ["O", 0.3335, 0.351, 0.9164], ["Zn", 0.3438, 0.4982, 0.9457], ["Zr", 0.2146, 0.8409, 0.8026], ["O", 0.2332, 0.994, 0.7796], ["O", 0.3467, 0.6049, 0.776], ["N", 0.0106, 0.0147, 0.96], ["Zn", 0.4982, 0.8086, 0.9468], ["O", 0.2201, 0.6492, 0.8364], ["N", 0.2249, 0.9906, 0.8373], ["O", 0.9311, 0.2509, 0.8561], ["O", 0.909, 0.1966, 0.6681], ["N", 0.1636, 0.2312, 0.7848], ["Zn", 0.2612, 0.6772, 0.7497], ["Zn", 0.226, 0.9679, 0.8781], ["O", 0.3287, 0.6521, 0.9635], ["O", 0.7781, 0.8655, 0.9154], ["O", 0.7425, 0.3426, 0.7969], ["O", 0.6393, 0.3104, 0.9613], ["Zn", 0.0033, 0.251, 0.7707], ["O", 0.6866, 0.0712, 0.9021], ["O", 0.5482, 0.4531, 0.8614], ["Zn", 0.2994, 0.4041, 0.7689], ["N", 0.5344, 0.7427, 0.8659], ["O", 0.3248, 0.4708, 0.7315], ["N", 0.2867, 0.8137, 0.6583], ["O", 0.6411, 0.9684, 0.6553], ["O", 0.5199, 0.5039, 0.9632], ["Zr", 0.5413, 0.3393, 0.6465], ["N", 0.9531, 0.7429, 0.7066], ["Zn", 0.6875, 0.65, 0.6326], ["N", 0.9904, 0.1307, 0.736], ["O", 0.4381, 0.2642, 0.8143], ["Zr", 0.1465, 0.1738, 0.9304], ["Zn", 0.0011, 0.1131, 0.8613], ["Zn", 0.6996, 0.7817, 0.8449], ["Zn", 0.3755, 0.6792, 0.8121], ["Zn", 0.3395, 0.7413, 0.6876], ["N", 0.1687, 0.3248, 0.6194], ["O", 0.5186, 0.0453, 0.7626], ["O", 0.4832, 0.9959, 0.6128], ["N", 0.1827, 0.8357, 0.959], ["Zr", 0.7219, 0.2346, 0.7581], ["N", 0.2454, 0.0736, 0.7235], ["N", 0.1577, 0.0175, 0.6615], ["O", 0.3661, 0.5878, 0.6723], ["Zn", 0.1585, 0.6681, 0.6354], ["Zn", 0.3378, 0.9252, 0.9315], ["O", 0.6774, 0.3378, 0.6141], ["N", 0.9865, 0.4917, 0.9569], ["N", 0.7828, 0.1154, 0.7887], ["Zr", 0.9495, 0.5292, 0.7882], ["O", 0.6635, 0.8168, 0.9643], ["Zn", 0.3861, 0.4528, 0.6967], ["Zn", 0.8251, 0.0179, 0.6424], ["Zr", 0.6877, 0.6748, 0.9362], ["O", 0.9239, 0.9033, 0.769], ["N", 0.8559, 0.682, 0.6147], ["O", 0.996, 0.7168, 0.8131], ["Zn", 0.003, 0.7002, 0.74], ["Zn", 0.9961, 0.3218, 0.6328], ["Zn", 0.292, 0.1733, 0.69], ["O", 0.8096, 0.8202, 0.6593], ["O", 0.8239, 0.1612, 0.6143], ["Zn", 0.4025, 0.1093, 0.7456], ["O", 0.9627, 0.9975, 0.6135], ["N", 0.8176, 0.1598, 0.9604], ["O", 0.6145, 0.5009, 0.9134], ["N", 0.3482, 0.897, 0.8919], ["Zn", 0.6494, 0.3896, 0.884], ["O", 0.9956, 0.4139, 0.8158], ["O", 0.7989, 0.3739, 0.9022], ["Zn", 0.5224, 0.9436, 0.7305], ["Zn", 0.1614, 0.6544, 0.9525], ["Zr", 0.3466, 0.4957, 0.6365], ["O", 0.2457, 0.5121, 0.8807], ["Zn", 0.4339, 0.104, 0.8301], ["N", 0.1171, 0.9955, 0.9083], ["Zn", 0.8362, 0.7312, 0.7898], ["Zr", 0.1212, 0.0691, 0.7573], ["N", 0.5161, 0.5011, 0.6178], ["N", 0.1223, 0.6918, 0.7683], ["Zn", 0.9261, 0.8677, 0.8902], ["N", 0.5016, 0.9837, 0.9569], ["O", 0.5907, 0.5513, 0.7172], ["O", 0.6172, 0.8254, 0.7702], ["N", 0.3698, 0.3325, 0.6663]]}, "definitions": "The barrier for holes is the channel's valence edge less the insulator's, and that for electrons is the insulator's conduction edge less the channel's. By our own rule, the glass's valence edge passes over one filled level for every 20 anions, which in oxides usually puts it 0.2 to 0.7 eV under the highest, and with nitrogen can put it further. Its conduction edge passes over up to as many empty levels that are spread over fewer than ten atoms.", "run_times": ["r²SCAN and HSE06 on the channel's crystal (4 atoms): 11 s on 16 vCPUs (Intel Xeon).", "melt, quench and vibrations of the glass with PET-MAD, 6 runs (128 atoms): 3,413 to 4,188 s each on 4 vCPUs (AMD EPYC).", "r²SCAN relaxation of the glass in the DFT code, 6 runs (128 atoms): 223 to 521 s each on 16 vCPUs (AMD EPYC).", "levels of the glass in the DFT code, once with HSE06 and twice with dielectric-dependent PBE0, 6 runs (128 atoms): 466 to 621 s each on 16 vCPUs (AMD EPYC).", "melt and quench of the insulator on the channel with PET-MAD, 10 runs (310 atoms): 1,434 to 2,290 s each on 16 vCPUs (AMD EPYC).", "r²SCAN relaxation of the stack in the DFT code, 10 runs (400 atoms): 517 to 1,335 s each on 16 vCPUs (AMD EPYC, Intel Xeon)."]}